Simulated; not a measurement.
{"formula": "Cs4KHg3F12", "space_group": "Im-3m", "property": "orbital make-up of the electronic states", "method": {"name": "r²SCAN, with Löwdin's projections of the states", "program": "our DFT code", "known_error": "In our tests on 61 crystals, our DFT code and VASP agreed within 0.05 eV on a centre and 1 point on a share nine times in ten, but another choice of orbitals often changes a share by 10 to 60% of itself, and typically moves a centre by 0.1 eV, or by 0.3 for an early metal's d and 0.7 for a metal's p."}, "notes": ["Our DFT code projects the states on free atoms' orbitals, made orthogonal by Löwdin's method, and our own script averages over energy, so counts and shares are approximate.", "A shell's centre is the mean energy of the middle 80% of its filled states, over all its element's atoms, and its marks are the means around their 10% and 90% points. Its count includes its share of the bonds, so a formally empty shell has one too.", "What a shell has below the lowest energy that is counted, as in the 2s bands of N, O and F, is left out, so its count can be short.", "Energies are from the Fermi level, and states are counted down to −12 eV, or −17 for Cs 5p, K 3p and Hg 5d. A shell may have gaps between its marks, so its centre is a mean and needn't be a level. Weight in a distant band can pull a mark far out, and the centre too.", "Densities of states are of both spins, and are converged to about 5%, except beside narrow peaks and in dips. Those at the Fermi level are averaged over about 0.1 eV, so beside a steep edge they take in its tail.", "The empty d shells of Cs and K aren't projected on, though those of Ca, Sr and Ba are. So the other atoms' figures take in part of that weight, and can read up to about a fifth higher than they would beside one of those three.", "The rest of the states lies in shells that aren't named, such as most elements' outer s, or in no orbital, as between the atoms. Most metals' empty p shells aren't projected on, so their neighbours' counts and shares take in part of that weight.", "These states are calculated without spin–orbit coupling, which would split Cs 5p and Hg 5d.", "The remaining notes are on the crystal's structure and ground state.", "Without a U, r²SCAN can turn an insulating oxide or halide with moments into a metal.", "r²SCAN can give a metal moments that are too large, or that the real one lacks, and can choose the wrong order."], "caution": "The crystal's structure or ground state is in some doubt; see the notes after the results.", "values": {"filled_shells": {"Cs 5p": {"electrons_per_atom": 6.0, "centre_eV": -6.18, "lower_mark_eV": -6.4, "upper_mark_eV": -5.3}, "K 3p": {"electrons_per_atom": 6.0, "centre_eV": -10.89, "lower_mark_eV": -10.9, "upper_mark_eV": -10.7}, "Hg 5d": {"electrons_per_atom": 9.8, "centre_eV": -4.64, "lower_mark_eV": -6.0, "upper_mark_eV": -1.5}, "F 2p": {"electrons_per_atom": 5.7, "centre_eV": -2.56, "lower_mark_eV": -5.1, "upper_mark_eV": -1.6}}, "states_at_the_fermi_level_per_eV_per_atom": 0.3, "mean_states_per_eV_per_atom_in_ranges_from_the_fermi_level": {"−1.5 to 0 eV": 0.23, "−0.3 to 0 eV": 0.33, "0 to 0.3 eV": 0.16, "0 to 1.5 eV": 0.033}, "shares_at_the_fermi_level_percent": {"F 2p": 64, "Hg 5d": 34, "the rest": 2}, "states_at_the_fermi_level_per_eV_per_atom_of_its_element": {"Hg 5d": 0.68, "F 2p": 0.32}}, "structure": {"cell": {"a": 9.269}, "sites": [["Cs", "8c", 0.25, 0.25, 0.25], ["K", "2a", 0, 0, 0], ["Hg", "6b", 0, 0.5, 0.5], ["F", "12d", 0.25, 0, 0.5], ["F", "12e", 0.2709, 0, 0]], "relaxed_in": "r²SCAN", "starting_structure": "a calculated one from the Alexandria database"}, "ground_state": {"method": "r²SCAN", "program": "our DFT code", "energy_above_hull_meV_per_atom": 0, "magnetic_order": "ferromagnetic", "kind_of_order_is_decided_in_this_method": false}, "notes_on_the_results": {"notes": ["Within 1.5 eV of the Fermi level the density of states, per eV and atom and averaged over about 0.1 eV, is highest (0.46) at −0.30 eV. It stays above half of that from −0.62 to +0.13 eV. Within 1.5 eV of the Fermi level it is lowest (0.000) at the upper end of that range.", "The remaining notes are on the crystal's structure and ground state.", "The ground state's Fermi level lies about 0.2 eV below a gap of about 2.8 eV, with 1 hole between them for every 20 atoms. A functional without exact exchange, or a high symmetry, can spread out a carrier that the real crystal traps."]}, "run_times": {"this_property": ["Our DFT code, r²SCAN single point with density of states (20 atoms, 6×6×6 k-mesh, 10×10×10 k-mesh for the density of states, spin-polarised): 67 s on 16 vCPUs (Intel Xeon)."]}}